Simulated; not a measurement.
{"formula": "Y3Co2Sn7", "space_group": "Cmmm", "property": "optical response and colour of a metal", "method": {"name": "r²SCAN", "program": "dft", "known_error": "In our tests on 21 metals, its reflectance near 633 nm missed the measured one by 4 percentage points in the median, but by 19 to 28 in copper, TiN and AuAl₂, and in an earlier test by 38 in VN."}, "notes": ["The spectrum is that of independent particles, without local fields or spin–orbit coupling. The free electrons' damping isn't calculated, but taken as 0.1 eV. The transitions between bands are smeared by 0.1 eV, and their lifetimes, which would smooth peaks and dips, are left out.", "A reflectance is a flat surface's at normal incidence, and the colour is that of its mirror reflection in daylight. They and ε are means over polarisations. The film is free-standing and has that mean ε, and the sunlight is AM1.5G. The sphere is far smaller than the wavelength, and a value for a range is a mean over photon energy.", "The lowest plasmon is taken as the first energy at which ε₁ rises through zero with an ε₂ under 2, or under 5 if that zero is sharp. The strongest peak of energy loss can lie far higher. Over 8 eV ε₁ often grazes zero, so the plasmon can be many eV wide, and another zero could have counted. Its energy hasn't been tested against measurement.", "The remaining notes are on the crystal's structure and ground state.", "r²SCAN puts the magnetic metals Cr, Fe and Co too low in energy beside many of their compounds, so one that has been made can seem unstable, most of all where that element is among its competing phases."], "values": {"unscreened_plasma_energy_of_free_electrons_eV": 3.55, "least_unscreened_plasma_energy_over_polarisations_eV": 2.21, "polarisation_of_plasmon_and_onset": "along a", "lowest_plasmon_eV": 14.23, "interband_onset_eV": null, "reflectance_percent": {"450 nm": 55, "550 nm": 57, "633 nm": 56, "650 nm": 56}, "permittivity_at_633_nm": {"ε1": 2.9, "ε2": 26}, "interband_ε2": {"0.5 eV": 38, "0.75 eV": 28, "1 eV": 27, "1.25 eV": 26, "1.5 eV": 27, "2 eV": 25, "3 eV": 16, "5 eV": 9.3}, "colour_CIELAB": {"L*": 80, "a*": -1, "b*": 1, "C*": 1}, "sunlight_absorbed_by_an_opaque_piece_percent": 43, "daylight_through_a_10_nm_film_percent": 18, "width_of_hyperbolic_range_eV": 0.0, "absorption_of_a_small_sphere_in_water_um2_per_um3": {"400 to 700 nm": 13, "700 to 1350 nm": 4.9}, "mean_interband_ε2_from_800_to_2500_nm": 28}, "structure": {"cell": {"a": 4.545, "b": 27.072, "c": 4.476}, "sites": [["Y", "2a", 0, 0, 0], ["Y", "4j", 0, 0.3153, 0.5], ["Co", "4i", 0, 0.1282, 0], ["Sn", "2c", 0.5, 0, 0.5], ["Sn", "4i", 0, 0.2178, 0], ["Sn", "4i", 0, 0.4085, 0], ["Sn", "4j", 0, 0.09, 0.5]], "relaxed_in": "r²SCAN", "starting_structure": "a calculated one from the Alexandria database"}, "ground_state": {"method": "r²SCAN", "program": "dft", "energy_above_hull_meV_per_atom": 66, "magnetic_order": "none"}, "notes_on_the_results": {"notes": ["The free electrons' plasma energy is 3.55 eV (4.3 along a, 2.2 along b and 3.8 along c). The plasmon is given for light polarised along a, where the crystal conducts best. That polarisation's ε₁ first rises through zero at 0.97 eV, but with an ε₂ of 25 that is too damped to count as a plasmon. The lowest zero that is sharp, or has little loss, is the plasmon at 14.23 eV.", "For light polarised along a, the ε₂ of the transitions between bands is already over 1 at 0.3 eV, the lowest energy that is looked at, so no onset is given. A clear window, in which it stays under 1 just above the plasmon, is looked for only where the plasmon lies under 5 eV.", "At 633 nm, by axis, ε is 5.4 + 22i along a, −4.9 + 30i along b and 8.1 + 26i along c. Depending on the polarisation, it reflects 52% along a, 63% along b and 54% along c, a contrast of 11 points.", "The absorption of a small sphere of it in water has no strong, clear peak between 0.5 and 5 eV, but rises to 57 μm² per μm³ by 5 eV. The sphere's plasmon needs ε₁ near −3.5 and a small ε₂.", "From 1.86 eV to 2.50 eV, ε₁ is negative for one polarisation and positive for another, and that is the widest of several such stretches. But to count as hyperbolic it has to be larger in size than ε₂ in both, and no such range is 0.05 eV wide. Within that stretch it comes nearest at 2.04 eV, where ε is 6.1 + 22i along a, −5.1 + 26i along b and 5.8 + 27i along c."]}, "run_times": {"this_property": ["r²SCAN single point with independent-particle optics (12 atoms, 240 k-points, 187 bands, k·p interpolation between the k-points): 4.2 min on 4 vCPUs (Intel Xeon)."]}}